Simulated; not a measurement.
{"formula": "Fe4Ni3", "space_group": "P-1", "property": "orbital make-up of the electronic states", "method": {"name": "r²SCAN, with Löwdin's projections of the states", "program": "our DFT code", "known_error": "In our tests on 61 crystals, our DFT code and VASP agreed within 0.05 eV on a centre and 1 point on a share nine times in ten, but another choice of orbitals often changes a share by 10 to 60% of itself, and typically moves a centre by 0.1 eV, or by 0.3 for an early metal's d and 0.7 for a metal's p."}, "notes": ["Our DFT code projects the states on free atoms' orbitals, made orthogonal by Löwdin's method, and our own script averages over energy, so counts and shares are approximate.", "A shell's centre is the mean energy of the middle 80% of its filled states, over all its element's atoms, and its marks are the means around their 10% and 90% points. Its count includes its share of the bonds, so a formally empty shell has one too.", "Energies are from the Fermi level, and states are counted down to −12 eV. A shell may have gaps between its marks, so its centre is a mean and needn't be a level. Weight in a distant band can pull a mark far out, and the centre too.", "Densities of states are of both spins, and are converged to about 5%, except beside narrow peaks and in dips. Those at the Fermi level are averaged over about 0.1 eV, so beside a steep edge they take in its tail.", "The rest of the states lies in shells that aren't named, such as most elements' outer s, or in no orbital, as between the atoms. Most metals' empty p shells aren't projected on, so their neighbours' counts and shares take in part of that weight.", "The remaining notes are on the crystal's structure and ground state.", "r²SCAN puts the magnetic metals Cr, Fe and Co too low in energy beside many of their compounds, so one that has been made can seem unstable, most of all where that element is among its competing phases.", "r²SCAN can give a metal moments that are too large, or that the real one lacks, and can choose the wrong order."], "structure": {"cell": {"a": 5.012, "b": 5.665, "c": 6.175, "alpha": 67.91, "beta": 89.08, "gamma": 77.45}, "sites": [["Fe", "1a", 0, 0, 0], ["Fe", "1d", 0.5, 0, 0], ["Fe", "2i", 0.0785, 0.7103, 0.4334], ["Fe", "2i", 0.2192, 0.142, 0.2932], ["Fe", "2i", 0.3646, 0.5638, 0.148], ["Ni", "2i", 0.1402, 0.4305, 0.859], ["Ni", "2i", 0.2841, 0.8572, 0.7154], ["Ni", "2i", 0.4254, 0.2839, 0.5756]], "relaxed_in": "r²SCAN", "starting_structure": "a calculated one from the Alexandria database"}, "values": {"filled_shells": {"Fe 3d": {"electrons_per_atom": 6.7, "centre_eV": -2.92, "lower_mark_eV": -5.0, "upper_mark_eV": -0.9}, "Ni 3d": {"electrons_per_atom": 8.8, "centre_eV": -2.34, "lower_mark_eV": -4.2, "upper_mark_eV": -1.0}}, "states_at_the_fermi_level_per_eV_per_atom": 0.69, "mean_states_per_eV_per_atom_in_ranges_from_the_fermi_level": {"−1.5 to 0 eV": 1.35, "−0.3 to 0 eV": 0.73, "0 to 0.3 eV": 0.61, "0 to 1.5 eV": 0.7}, "shares_at_the_fermi_level_percent": {"Fe 3d": 54, "Ni 3d": 31, "the rest": 15}, "states_at_the_fermi_level_per_eV_per_atom_of_its_element": {"Fe 3d": 0.65, "Ni 3d": 0.49}}, "ground_state": {"method": "r²SCAN", "program": "our DFT code", "energy_above_hull_meV_per_atom": 29, "magnetic_order": "ferromagnetic"}, "notes_on_the_results": {"notes": ["Within 1.5 eV of the Fermi level the density of states, per eV and atom and averaged over about 0.1 eV, is highest (2.94) at −1.35 eV. Within 1.5 eV of the Fermi level it is lowest (0.54) at +0.50 eV."]}, "run_times": {"this_property": ["Our DFT code, r²SCAN single point with density of states (14 atoms, 294 k-points, 2,184-point k-mesh for the density of states, spin-polarised): 5.0 min on 16 vCPUs (AMD EPYC)."]}}